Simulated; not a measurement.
{"material": "amorphous SiO₂/largely crystalline HfO₂ with an oxide layer of 75% Dy and 25% Sc", "family": "dipole layers between amorphous silica and largely crystalline hafnia", "design": {"dopant": "Sc", "codopant": "Dy", "share": 75}, "added_cations_1e14_per_cm2": {"Dy": 5.44, "Sc": 1.81}, "method": "Learned potentials made this structure. NEP89 quenched the two films, and PET-MAD relaxed them, and then, with every mass set to 25 u, melted the middle of the stack at 5000 K, held it at 3200 K for 4.5 ps, cooled it to 1400 K in 9 ps and then to 100 K, and relaxed it. r²SCAN in our DFT code at 500 eV (PAW, Γ point, dipole correction) then relaxed it for up to 12 steps, towards 0.12 eV/Å. Atoms tagged 0 stayed where the potentials put them, and those tagged 2 moved as one body. The undoped stacks' and crystalline oxides' values were calculated beforehand in our DFT code, with the same PAW files. A threshold shift is the vacuum step of a blank, which is the same stack with a layer of HfO₂, less this stack's. The learned potential is poor for open 4f shells, so it melted Y in place of Dy, and only the DFT relaxation tells the two apart. There Dy is trivalent, with its 4f electrons held in the core, so their levels are left out of the gap.", "check_against_measurements": "This method missed its check: for six elements, differences between mean shifts were 0.32 V off, where 0.25 was allowed and predicting no change gives 0.44. That supports a large change's direction, and not its size. The other quantities are unchecked. Measured with Dy alone, in other stacks: about −0.25 V from a 1 nm cap, of which an unknown share reached the interface (Van Elshocht et al., Journal of Vacuum Science and Technology B 27, 209, 2009). Measured with Sc alone, in other stacks: −0.05 V for a whole film of its oxide, with fixed charge taken out (Adachi et al., ECS Transactions 11(4), 157, 2007).", "limits": "There is no silicon channel, gate metal or fixed charge, and the layer was put at the interface by hand. The potentials have no explicit long-range electrostatics. PET-MAD's energies favour large dipoles more than r²SCAN's do, so it probably exaggerates differences between layers. The slab's free faces can set its gap. The melt's height is fixed by an assumed volume for each oxide, which the added thickness mostly repeats.", "note": "This is one small glass. Its step scatters from glass to glass by 0.6 to 1.2 V, depending on the layer, so only the mean of many is a prediction. A state's shares are as our DFT code divides it among the atoms, and another division would give other shares.", "caution": "Some of these results are doubtful; see the notes after them.", "zero_of_the_shifts": "The blank only adds HfO₂ to HfO₂, which should shift nothing, yet its vacuum step lies 0.26 ± 0.05 V from that of the stack with no layer, for an unknown cause. So the zero of these shifts is unsure by about that much, and those from the blank were mostly more negative than the measured ones.", "threshold_shift_of_all_cells_V": {"mean": -0.432, "standard_error": 0.078, "cells": 127, "mean_from_the_stack_with_no_layer": -0.169}, "r2SCAN": {"vacuum_step_hafnia_less_silica_eV": -2.996, "slab_gap_eV": 3.092, "highest_filled_state_shares": {"O": 0.95, "Si": 0.03, "Hf": 0.0, "Dy": 0.02, "Sc": 0.0}, "lowest_empty_state_shares": {"O": 0.39, "Si": 0.0, "Hf": 0.61, "Dy": 0.0, "Sc": 0.0}, "threshold_shift_V": 1.138, "largest_force_left_eV_per_angstrom": 0.09, "dopants": {"Dy": {"effective_coordination_number": 5.46, "oxygen_bond_angstrom": 2.264, "share_of_its_oxygens_on_Si": 0.46, "share_of_its_oxygens_on_Hf": 0.54}, "Sc": {"effective_coordination_number": 4.53, "oxygen_bond_angstrom": 2.047, "share_of_its_oxygens_on_Si": 0.64, "share_of_its_oxygens_on_Hf": 0.45}}, "Si_O_Si_bridges": 41, "oxygens_on_one_Si": 14, "O_O_bonds": 0}, "structure_from_the_learned_potentials": {"cell_angstrom": [10.5, 10.5, 29.0], "elements": "O O Si O Si O O O O O Si Si O O O O O O O Si O O Si O O O O O Si O O O O Si O Si O Si O O Si O O O Si O O O Si O Si Si Si Si Si O O O O O O O O O Si Si Si Si O Si O Si Hf O O O Hf Hf O O O O O O Hf Hf O O O O O O O O O O O O O O O Hf Hf O O Hf Hf O O Hf Hf O O O Hf O O Hf Hf Hf O Hf O O O O O Hf O O Hf Hf O Hf O O O O Hf Hf O O Hf Hf O O O Dy Sc Dy O O O Dy O O O O O O Dy Dy Sc Dy", "tags": "00010011011110000011101100110101000001010110010010111111110011111000000011221221212122212111122122222211211112222122112211212112221121111212111211111111111111111111", "positions_angstrom": [[3.497, 2.172, 6.285], [4.709, 10.22, 8.612], [0.591, 2.062, 8.647], [7.379, 2.552, 9.321], [2.102, 1.363, 6.295], [1.678, 7.81, 5.187], [1.046, 9.994, 11.117], [2.831, 3.859, 11.804], [9.574, 1.588, 8.303], [8.718, 0.628, 10.549], [6.734, 3.977, 9.794], [10.21, 5.422, 12.001], [3.104, 8.615, 13.43], [1.025, 2.388, 5.63], [9.637, 4.157, 6.378], [4.038, 8.484, 5.839], [7.383, 0.137, 8.254], [5.687, 0.768, 6.445], [5.292, 8.031, 10.532], [1.574, 3.228, 12.598], [10.049, 6.225, 10.559], [10.448, 8.305, 8.92], [4.506, 1.025, 9.564], [7.641, 4.61, 10.936], [1.365, 6.654, 7.568], [8.922, 6.267, 7.999], [7.942, 7.686, 9.995], [2.442, 7.975, 9.849], [2.509, 8.99, 5.945], [9.42, 0.223, 13.116], [2.26, 10.498, 5.42], [3.095, 0.97, 10.278], [4.19, 7.248, 8.216], [8.236, 1.189, 9.122], [9.948, 6.637, 5.653], [6.011, 10.142, 7.586], [7.526, 5.428, 5.958], [3.992, 7.333, 9.803], [5.747, 3.474, 6.36], [5.019, 0.373, 13.418], [4.978, 2.168, 6.9], [9.038, 5.596, 13.102], [0.797, 2.016, 10.21], [4.911, 2.234, 8.543], [9.001, 5.64, 6.507], [6.766, 7.084, 12.493], [5.216, 6.1, 6.32], [1.629, 1.094, 7.844], [1.665, 0.922, 11.028], [0.963, 3.523, 8.007], [6.851, 8.001, 11.18], [9.321, 7.097, 9.355], [5.62, 1.425, 12.348], [4.147, 4.712, 11.419], [3.387, 5.785, 16.702], [3.672, 5.903, 10.427], [0.197, 3.861, 11.98], [1.758, 1.618, 12.507], [6.573, 4.87, 8.413], [2.074, 9.091, 7.498], [7.308, 9.424, 11.827], [5.542, 1.034, 10.796], [7.256, 1.354, 12.689], [5.238, 3.888, 10.529], [8.249, 0.232, 12.034], [6.244, 4.941, 6.806], [4.938, 7.596, 6.848], [1.471, 7.997, 8.493], [6.199, 8.6, 7.12], [1.042, 6.544, 5.969], [1.518, 5.007, 5.685], [0.704, 3.779, 6.405], [9.884, 8.141, 19.911], [4.558, 1.681, 15.726], [6.487, 6.612, 21.997], [9.987, 4.089, 21.808], [6.482, 3.337, 19.625], [8.237, 5.497, 22.29], [8.232, 9.376, 23.743], [8.225, 7.134, 20.402], [6.487, 4.088, 21.806], [9.105, 9.959, 19.279], [2.986, 6.611, 21.999], [6.275, 2.865, 17.685], [4.736, 5.498, 22.289], [1.235, 0.249, 22.275], [8.24, 6.937, 23.81], [8.155, 2.288, 19.778], [9.986, 1.368, 21.989], [1.226, 0.512, 15.249], [4.764, 5.092, 17.082], [8.966, 8.744, 16.239], [4.703, 5.668, 20.243], [4.734, 9.377, 23.747], [4.736, 6.936, 23.813], [1.906, 5.059, 19.751], [6.484, 9.34, 21.794], [4.735, 4.123, 23.759], [9.987, 6.614, 21.988], [4.734, 1.681, 23.804], [9.987, 9.343, 21.792], [6.487, 8.086, 23.38], [4.805, 8.882, 17.63], [3.492, 10.351, 17.413], [2.986, 9.338, 21.793], [6.716, 4.734, 16.546], [9.876, 1.693, 18.988], [0.199, 6.111, 15.56], [4.596, 2.475, 19.79], [1.235, 5.497, 22.288], [9.987, 8.085, 23.375], [1.237, 4.123, 23.76], [1.236, 1.68, 23.806], [9.745, 0.821, 17.214], [2.986, 8.086, 23.38], [2.985, 1.364, 21.988], [10.351, 8.489, 14.052], [4.606, 1.571, 17.675], [9.986, 2.83, 23.387], [6.486, 2.83, 23.386], [2.799, 2.547, 17.921], [9.868, 10.191, 14.975], [8.235, 4.123, 23.762], [7.777, 0.418, 15.595], [2.984, 4.087, 21.804], [6.036, 0.062, 17.946], [2.031, 4.842, 16.714], [4.734, 0.248, 22.274], [1.231, 6.936, 23.81], [6.486, 1.364, 21.991], [7.98, 9.959, 17.427], [2.585, 3.125, 19.834], [8.236, 1.681, 23.808], [2.958, 6.892, 19.737], [1.14, 1.748, 20.031], [4.626, 8.135, 19.592], [1.354, 7.899, 20.258], [1.235, 9.376, 23.746], [10.461, 5.363, 17.392], [8.236, 0.251, 22.274], [4.889, 8.743, 15.663], [10.476, 3.321, 17.888], [6.393, 6.938, 19.642], [2.986, 2.83, 23.384], [10.254, 6.968, 18.404], [1.055, 6.158, 12.657], [7.102, 3.502, 15.054], [6.87, 4.704, 12.998], [1.686, 5.562, 14.487], [1.38, 2.454, 16.277], [6.937, 5.128, 18.898], [3.404, 6.289, 15.158], [4.717, 5.437, 12.741], [1.297, 8.355, 12.378], [1.584, 3.545, 14.223], [6.782, 8.102, 18.029], [5.415, 2.867, 13.005], [8.598, 5.38, 16.721], [6.614, 6.132, 15.026], [3.188, 7.091, 17.697], [3.444, 10.29, 14.852], [8.8, 6.943, 14.903], [6.405, 1.683, 14.812], [4.947, 7.354, 13.9]]}, "structure_after_r2SCAN": {"cell_angstrom": [10.5, 10.5, 29.0], "elements": "O O Si O Si O O O O O Si Si O O O O O O O Si O O Si O O O O O Si O O O O Si O Si O Si O O Si O O O Si O O O Si O Si Si Si Si Si O O O O O O O O O Si Si Si Si O Si O Si Hf O O O Hf Hf O O O O O O Hf Hf O O O O O O O O O O O O O O O Hf Hf O O Hf Hf O O Hf Hf O O O Hf O O Hf Hf Hf O Hf O O O O O Hf O O Hf Hf O Hf O O O O Hf Hf O O Hf Hf O O O Dy Sc Dy O O O Dy O O O O O O Dy Dy Sc Dy", "tags": "00010011011110000011101100110101000001010110010010111111110011111000000011221221212122212111122122222211211112222122112211212112221121111212111211111111111111111111", "positions_angstrom": [[3.497, 2.172, 6.285], [4.709, 10.22, 8.612], [0.591, 2.062, 8.647], [7.385, 2.544, 9.324], [2.102, 1.363, 6.295], [1.678, 7.81, 5.187], [1.085, 10.001, 11.091], [2.907, 3.861, 11.784], [9.574, 1.588, 8.303], [8.749, 0.595, 10.521], [6.782, 3.982, 9.777], [10.309, 5.428, 11.957], [3.236, 8.554, 13.4], [1.025, 2.388, 5.63], [9.637, 4.157, 6.378], [4.038, 8.484, 5.839], [7.383, 0.137, 8.254], [5.687, 0.768, 6.445], [5.321, 8.058, 10.529], [1.643, 3.237, 12.564], [10.101, 6.23, 10.528], [10.448, 8.305, 8.92], [4.525, 1.026, 9.561], [7.731, 4.611, 10.884], [1.365, 6.654, 7.568], [8.922, 6.267, 7.999], [7.974, 7.71, 9.953], [2.457, 7.967, 9.854], [2.509, 8.99, 5.945], [9.513, 0.245, 13.065], [2.26, 10.498, 5.42], [3.129, 1.001, 10.299], [4.19, 7.248, 8.216], [8.236, 1.189, 9.122], [9.948, 6.637, 5.653], [6.011, 10.142, 7.586], [7.526, 5.428, 5.958], [4.021, 7.348, 9.798], [5.747, 3.474, 6.36], [5.111, 0.33, 13.361], [4.978, 2.168, 6.9], [9.149, 5.614, 13.06], [0.808, 2.025, 10.208], [4.911, 2.234, 8.543], [9.001, 5.64, 6.507], [6.858, 7.027, 12.396], [5.216, 6.1, 6.32], [1.629, 1.094, 7.844], [1.684, 0.936, 11.012], [0.963, 3.523, 8.007], [6.9, 8.008, 11.135], [9.346, 7.095, 9.335], [5.687, 1.415, 12.318], [4.218, 4.726, 11.412], [3.668, 5.763, 16.614], [3.727, 5.919, 10.434], [0.265, 3.86, 11.949], [1.794, 1.631, 12.491], [6.573, 4.87, 8.413], [2.074, 9.091, 7.498], [7.372, 9.398, 11.85], [5.59, 1.02, 10.77], [7.328, 1.344, 12.65], [5.308, 3.898, 10.539], [8.317, 0.212, 12.01], [6.244, 4.941, 6.806], [4.938, 7.596, 6.848], [1.471, 7.997, 8.493], [6.199, 8.6, 7.12], [1.042, 6.544, 5.969], [1.518, 5.007, 5.685], [0.704, 3.779, 6.405], [10.203, 8.152, 19.782], [4.731, 1.654, 15.656], [6.823, 6.694, 21.84], [10.323, 4.17, 21.65], [6.774, 3.329, 19.476], [8.572, 5.578, 22.132], [8.568, 9.457, 23.585], [8.558, 7.084, 20.24], [6.822, 4.169, 21.648], [9.419, 9.976, 19.162], [3.322, 6.693, 21.841], [6.541, 2.833, 17.566], [5.072, 5.579, 22.132], [1.571, 0.331, 22.117], [8.575, 7.018, 23.652], [8.457, 2.285, 19.658], [10.321, 1.45, 21.832], [1.447, 0.498, 15.171], [5.024, 5.046, 17.021], [9.21, 8.77, 16.168], [5.022, 5.678, 20.095], [5.07, 9.458, 23.589], [5.072, 7.018, 23.655], [2.192, 5.096, 19.663], [6.819, 9.421, 21.636], [5.07, 4.204, 23.601], [10.322, 6.696, 21.83], [5.07, 1.762, 23.646], [10.322, 9.424, 21.634], [6.823, 8.168, 23.222], [5.069, 8.89, 17.548], [3.726, 10.335, 17.397], [3.322, 9.419, 21.635], [6.984, 4.732, 16.419], [10.179, 1.684, 18.882], [0.498, 6.204, 15.481], [4.884, 2.473, 19.692], [1.571, 5.578, 22.13], [10.322, 8.166, 23.217], [1.573, 4.205, 23.602], [1.571, 1.762, 23.648], [9.994, 0.867, 17.092], [3.322, 8.167, 23.222], [3.321, 1.445, 21.83], [10.514, 8.506, 13.937], [4.842, 1.554, 17.591], [10.322, 2.912, 23.23], [6.822, 2.911, 23.228], [3.06, 2.569, 17.821], [10.076, 10.2, 14.881], [8.57, 4.204, 23.604], [7.987, 0.435, 15.529], [3.32, 4.169, 21.646], [6.283, 0.059, 17.876], [2.301, 4.839, 16.617], [5.07, 0.329, 22.116], [1.567, 7.017, 23.652], [6.821, 1.446, 21.834], [8.233, 9.998, 17.333], [2.88, 3.133, 19.711], [8.571, 1.762, 23.65], [3.258, 6.916, 19.61], [1.471, 1.714, 19.934], [4.934, 8.133, 19.5], [1.665, 7.938, 20.143], [1.57, 9.457, 23.588], [10.756, 5.37, 17.269], [8.572, 0.332, 22.116], [5.101, 8.754, 15.591], [10.782, 3.328, 17.818], [6.713, 6.924, 19.487], [3.322, 2.911, 23.226], [10.561, 6.969, 18.289], [1.174, 6.141, 12.59], [7.299, 3.496, 14.927], [6.976, 4.716, 12.927], [1.955, 5.602, 14.384], [1.619, 2.448, 16.169], [7.244, 5.111, 18.752], [3.685, 6.274, 15.086], [4.798, 5.435, 12.734], [1.461, 8.329, 12.283], [1.691, 3.582, 14.185], [7.059, 8.099, 17.903], [5.495, 2.846, 12.997], [8.894, 5.336, 16.583], [6.832, 6.143, 14.966], [3.475, 7.087, 17.588], [3.601, 10.237, 14.814], [9.042, 6.943, 14.845], [6.576, 1.681, 14.734], [5.143, 7.385, 13.826]]}, "notes_on_the_results": {"known_limit": "Where our DFT code holds a lanthanide's 4f shell in the core, it uses pslibrary's PAW files with an added f projector. That projector was set by agreement with VASP, so a repeat in VASP isn't wholly independent. "}, "run_times": ["melt and quench of 2 cells with the learned potential PET-MAD, 64 runs (164 atoms): 2,870 to 5,125 s each on 4 vCPUs (AMD EPYC).", "r²SCAN relaxation in our DFT code, 128 runs (164 atoms): 122 to 1,159 s each on 16 vCPUs (AMD EPYC, Intel Xeon).", "HSE06 single point in our DFT code, 4 runs (164 atoms): 461 to 818 s each on 16 vCPUs (AMD EPYC, Intel Xeon)."]}